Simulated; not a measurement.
{"formula": "C2H9N4NaO3S", "space_group": "P-1", "property": "electric field gradients and quadrupole couplings", "method": {"name": "r²SCAN+rVV10", "program": "dft", "known_error": "In our tests on 74 crystals, 83 quadrupole couplings of various elements lay typically 10% from the measured ones, and within 25% four times in five, though small ones can be far off."}, "notes": ["The gradients are for atoms at rest. Vzz is the tensor's principal value of largest size. A coupling is the size of eQVzz/h, for the isotope's tabulated quadrupole moment Q (Stone, IAEA, INDC(NDS)-0833, 2021). A site's number counts its element's sites in the structure's order.", "Our tests had no ²H, and no ¹⁴N in a molecule. Where water or a CH₃, NH₃ or NH₄ group turns, a measured coupling is an average, and can be far smaller.", "The remaining notes are on the crystal's structure and ground state.", "The gap in r²SCAN+rVV10 is typically 20 to 30% too narrow, by our tests."], "caution": "Some of these results are doubtful; see the notes after them.", "values": {"sites": {"Na": {"Vzz_1e21_V_per_m2": 0.66, "asymmetry": 0.77, "Vzz_axis": "at 83° to its shortest bond (to O)", "isotope": "23Na", "quadrupole_coupling_size_MHz": 1.65, "highest_NQR_line_MHz": 0.902}, "C1": {"Vzz_1e21_V_per_m2": 3.94, "asymmetry": 0.08}, "C2": {"Vzz_1e21_V_per_m2": -1.79, "asymmetry": 0.39}, "O1": {"Vzz_1e21_V_per_m2": -14.4, "asymmetry": 0.81, "isotope": "17O", "quadrupole_coupling_size_MHz": 8.9, "highest_NQR_line_MHz": 2.43}, "O2": {"Vzz_1e21_V_per_m2": -14.5, "asymmetry": 0.78, "isotope": "17O", "quadrupole_coupling_size_MHz": 8.98, "highest_NQR_line_MHz": 2.46}, "O3": {"Vzz_1e21_V_per_m2": -13.2, "asymmetry": 0.88, "isotope": "17O", "quadrupole_coupling_size_MHz": 8.2, "highest_NQR_line_MHz": 2.21}, "N1": {"Vzz_1e21_V_per_m2": -7.82, "asymmetry": 0.91, "isotope": "14N", "quadrupole_coupling_size_MHz": 3.86, "highest_NQR_line_MHz": 3.78}, "N2": {"Vzz_1e21_V_per_m2": -8.57, "asymmetry": 0.51, "isotope": "14N", "quadrupole_coupling_size_MHz": 4.23, "highest_NQR_line_MHz": 3.71}, "N3": {"Vzz_1e21_V_per_m2": -6.32, "asymmetry": 0.58, "isotope": "14N", "quadrupole_coupling_size_MHz": 3.13, "highest_NQR_line_MHz": 2.8}, "N4": {"Vzz_1e21_V_per_m2": -7.44, "asymmetry": 0.85, "isotope": "14N", "quadrupole_coupling_size_MHz": 3.68, "highest_NQR_line_MHz": 3.54}, "H1": {"Vzz_1e21_V_per_m2": 3.79, "asymmetry": 0.13, "isotope": "2H", "quadrupole_coupling_size_MHz": 0.262, "highest_NQR_line_MHz": 0.205}, "H2": {"Vzz_1e21_V_per_m2": 3.72, "asymmetry": 0.12, "isotope": "2H", "quadrupole_coupling_size_MHz": 0.257, "highest_NQR_line_MHz": 0.2}, "H3": {"Vzz_1e21_V_per_m2": 2.69, "asymmetry": 0.07, "isotope": "2H", "quadrupole_coupling_size_MHz": 0.186, "highest_NQR_line_MHz": 0.143}, "H4": {"Vzz_1e21_V_per_m2": 3.75, "asymmetry": 0.14, "isotope": "2H", "quadrupole_coupling_size_MHz": 0.259, "highest_NQR_line_MHz": 0.203}, "H5": {"Vzz_1e21_V_per_m2": 2.68, "asymmetry": 0.08, "isotope": "2H", "quadrupole_coupling_size_MHz": 0.185, "highest_NQR_line_MHz": 0.143}, "H6": {"Vzz_1e21_V_per_m2": 3.98, "asymmetry": 0.12, "isotope": "2H", "quadrupole_coupling_size_MHz": 0.275, "highest_NQR_line_MHz": 0.214}, "H7": {"Vzz_1e21_V_per_m2": 3.28, "asymmetry": 0.15, "isotope": "2H", "quadrupole_coupling_size_MHz": 0.226, "highest_NQR_line_MHz": 0.178}, "H8": {"Vzz_1e21_V_per_m2": 3.76, "asymmetry": 0.12, "isotope": "2H", "quadrupole_coupling_size_MHz": 0.26, "highest_NQR_line_MHz": 0.203}, "H9": {"Vzz_1e21_V_per_m2": 2.75, "asymmetry": 0.07, "isotope": "2H", "quadrupole_coupling_size_MHz": 0.19, "highest_NQR_line_MHz": 0.146}, "S": {"Vzz_1e21_V_per_m2": 23.1, "asymmetry": 0.34, "isotope": "33S", "quadrupole_coupling_size_MHz": 38.7, "highest_NQR_line_MHz": 19.7}}}, "structure": {"cell": {"a": 6.281, "b": 6.847, "c": 9.462, "alpha": 104.78, "beta": 95.85, "gamma": 97.24}, "sites": [["Na", "2i", 0.2335, 0.3918, 0.0243], ["C", "2i", 0.2591, 0.6594, 0.5324], ["C", "2i", 0.3096, 0.0354, 0.6666], ["O", "2i", 0.1056, 0.2652, 0.2092], ["O", "2i", 0.1254, 0.7196, 0.114], ["O", "2i", 0.4021, 0.5498, 0.857], ["N", "2i", 0.218, 0.9423, 0.4253], ["N", "2i", 0.2388, 0.139, 0.4722], ["N", "2i", 0.2626, 0.8742, 0.5442], ["N", "2i", 0.2952, 0.203, 0.6191], ["H", "2i", -0.0311, 0.1713, 0.1764], ["H", "2i", 0.1314, 0.7794, 0.2198], ["H", "2i", 0.1419, 0.6101, 0.5987], ["H", "2i", 0.1698, 0.2273, 0.2945], ["H", "2i", 0.2143, 0.5755, 0.4167], ["H", "2i", 0.2494, 0.8015, 0.0922], ["H", "2i", 0.3617, 0.4444, 0.7622], ["H", "2i", 0.3825, 0.6801, 0.8378], ["H", "2i", 0.4198, 0.6354, 0.573], ["S", "2i", 0.371, 0.0199, 0.8425]], "relaxed_in": "r²SCAN+rVV10", "starting_structure": "a measured one from the Crystallography Open Database"}, "ground_state": {"method": "r²SCAN+rVV10", "program": "dft", "energy_above_hull_meV_per_atom": 165, "magnetic_order": "none"}, "notes_on_the_results": {"notes": ["Where the asymmetry is near 1, Vzz's sign and axis say little.", "The remaining notes are on the crystal's structure and ground state.", "Its volume ends 7% smaller than in the measured structure from which it began. The calculation leaves out thermal and zero-point expansion."]}, "run_times": {"this_property": ["r²SCAN+rVV10 single point with electric field gradients (40 atoms, 120 k-points): 18 s on 16 vCPUs (AMD EPYC)."]}}